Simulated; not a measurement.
{"formula": "CaAuAs", "space_group": "P6_3/mmc", "property": "phonon-limited electrical resistivity", "method": {"name": "An attempt at harmonic phonons and their coupling to the electrons by linear response in PBEsol, with spin–orbit coupling", "program": "dft", "known_error": "In our tests on 16 heavy metals it gave 0.6 to 1.3 times the measured resistivities, and typically 0.85 times."}, "notes": ["The second relaxation has no spin–orbit coupling.", "It's in PBEsol since the DFT code's linear response in r²SCAN doesn't take spin–orbit coupling."], "structure": {"cell": {"a": 4.411, "c": 7.966}, "sites": [["Ca", "2a", 0, 0, 0], ["Au", "2c", "1/3", "2/3", 0.25], ["As", "2d", "1/3", "2/3", 0.75]], "relaxed_in": "r²SCAN", "starting_structure": "a calculated one from the Materials Project"}, "values": {"resistivity_300K_microohm_cm": null}, "ground_state": {"method": "r²SCAN", "program": "dft", "energy_above_hull_meV_per_atom": 0, "magnetic_order": "none"}, "notes_on_the_results": {"notes": ["No value is given. In PBEsol it has an imaginary harmonic phonon, of 4.6i meV at Γ. The crystal may distort, or be held by its atoms' own motion, or the functional may be wrong. A mode this small can also come from too few k-points. In that phonon, As has 83% of the atoms' mean square displacement and Au 14%. That displacement is 100% along c. Of the mean square motion between As and its nearest neighbours (Au), nearly all is across the bonds. The run stops at the first phonon past about 2.5i meV, so any that it hadn't reached may be more strongly imaginary. For the linear response, the crystal was first relaxed again in PBEsol, where its volume is 2.7% smaller."]}, "run_times": {"this_property": ["PBEsol single point, 3 runs (6 atoms): from 3 s (75 k-points) to 7 s (847 k-points) on 4 vCPUs (AMD EPYC), summing to 16 s.", "PBEsol relaxation, 2 runs (6 atoms): 6 s (405 k-points, 3 steps) and 9 s (196 k-points, 5 steps) on 4 vCPUs (AMD EPYC).", "PBEsol+SOC DFPT electron–phonon coupling with its ground state, Boltzmann resistivity and Eliashberg equations, stopped early after an imaginary phonon (6 atoms, 486 k-points, 18-point q-mesh): 3.1 min on 60 vCPUs (Intel Xeon).", "Together these used 3.2 vCPU-hours."]}}